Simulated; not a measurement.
{"formula": "Y2Ru3Ga4", "space_group": "Fmmm", "property": "orbital make-up of the electronic states", "method": {"name": "r²SCAN, with Löwdin's projections of the states", "program": "our DFT code", "known_error": "In our tests on 61 crystals, our DFT code and VASP agreed within 0.05 eV on a centre and 1 point on a share nine times in ten, but another choice of orbitals often changes a share by 10 to 60% of itself, and typically moves a centre by 0.1 eV, or by 0.3 for an early metal's d and 0.7 for a metal's p."}, "notes": ["Our DFT code projects the states on free atoms' orbitals, made orthogonal by Löwdin's method, and our own script averages over energy, so counts and shares are approximate.", "A shell's centre is the mean energy of the middle 80% of its filled states, over all its element's atoms, and its marks are the means around their 10% and 90% points. Its count includes its share of the bonds, so a formally empty shell has one too.", "Energies are from the Fermi level, and states are counted down to −12 eV, or −17 for Y 4d, Ga 4s and Ga 4p. A shell may have gaps between its marks, so its centre is a mean and needn't be a level. Weight in a distant band can pull a mark far out, and the centre too.", "Densities of states are of both spins, and are converged to about 5%, except beside narrow peaks and in dips. Those at the Fermi level are averaged over about 0.1 eV, so beside a steep edge they take in its tail.", "The rest of the states lies in shells that aren't named, such as most elements' outer s, or in no orbital, as between the atoms. Most metals' empty p shells aren't projected on, so their neighbours' counts and shares take in part of that weight.", "The d shell of Y is wide enough to take in part of the neighbours' states, so its weight in the filled states and at the Fermi level can be too high.", "The remaining notes are on the crystal's structure and ground state.", "r²SCAN can give a metal moments that are too large, or that the real one lacks, and can choose the wrong order."], "caution": "The crystal's structure or ground state is in some doubt; see the notes after the results.", "values": {"filled_shells": {"Y 4d": {"electrons_per_atom": 2.1, "centre_eV": -2.48, "lower_mark_eV": -6.4, "upper_mark_eV": -0.5}, "Ru 4d": {"electrons_per_atom": 7.3, "centre_eV": -2.61, "lower_mark_eV": -4.8, "upper_mark_eV": -0.8}, "Ga 4s": {"electrons_per_atom": 1.1, "centre_eV": -6.48, "lower_mark_eV": -9.1, "upper_mark_eV": -1.9}, "Ga 4p": {"electrons_per_atom": 2.1, "centre_eV": -3.16, "lower_mark_eV": -7.2, "upper_mark_eV": -0.6}}, "states_at_the_fermi_level_per_eV_per_atom": 0.56, "mean_states_per_eV_per_atom_in_ranges_from_the_fermi_level": {"−1.5 to 0 eV": 0.68, "−0.3 to 0 eV": 0.57, "0 to 0.3 eV": 0.72, "0 to 1.5 eV": 0.62}, "shares_at_the_fermi_level_percent": {"Ru 4d": 49, "Ga 4p": 25, "Y 4d": 17, "Ga 4s": 4, "the rest": 5}, "states_at_the_fermi_level_per_eV_per_atom_of_its_element": {"Y 4d": 0.43, "Ru 4d": 0.82, "Ga 4s": 0.047, "Ga 4p": 0.31}}, "structure": {"cell": {"a": 5.351, "b": 9.403, "c": 12.848}, "sites": [["Y", "8i", 0, 0, 0.3729], ["Ru", "4a", 0, 0, 0], ["Ru", "8e", 0.25, 0.25, 0], ["Ga", "16m", 0, 0.1728, 0.1633]], "relaxed_in": "r²SCAN", "starting_structure": "a calculated one from the Alexandria database"}, "ground_state": {"method": "r²SCAN", "program": "our DFT code", "energy_above_hull_meV_per_atom": 114, "magnetic_order": "antiferromagnetic", "kind_of_order_is_decided_in_this_method": false}, "notes_on_the_results": {"notes": ["Within 1.5 eV of the Fermi level the density of states, per eV and atom and averaged over about 0.1 eV, is highest (0.96) at +0.50 eV. Within 1.5 eV of the Fermi level it is lowest (0.40) at +1.10 eV.", "The remaining notes are on the crystal's structure and ground state.", "The magnetic order is undecided, since the lowest states are too close to rank with confidence.", "The ground state leaves out spin–orbit coupling, which is strong on Ru, and can change or remove the moments, and with them the order and any gap."]}, "run_times": {"this_property": ["Our DFT code, r²SCAN single point with density of states (18 atoms, 192 k-points, 980-point k-mesh for the density of states, spin-polarised): 44 s on 16 vCPUs (AMD EPYC)."]}}